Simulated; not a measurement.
{"formula": "C10H18MnN4O10", "space_group": "C2/m", "property": "phonon spectrum", "method": {"name": "harmonic phonons by finite displacements in r²SCAN+U+rVV10", "program": "Our DFT code for the forces and phonopy 4.13 for the interpolation, with our own scripts for the force constants and sums", "known_error": "In our tests of r²SCAN, 11 of 136 crystals with a measured structure had an imaginary mode, and in 7 crystals whose lowest mode was at 20i to 73i cm⁻¹, VASP's lay within 9 cm⁻¹ of it."}, "notes": ["The LO–TO splitting is from Born charges and ε∞ found by perturbation theory in our DFT code with PBEsol+U, on the crystal as relaxed in PBEsol+U, with a U of 3.9 eV on Mn, so the longitudinal modes and the highest frequency are less sure than the rest.", "The optical frequencies at Γ are without the shift of the longitudinal modes.", "The zone's boundary is listed only where a wave doubles the cell.", "The low modes, which move whole molecules or free atoms against one another, weren't tested against measurement.", "A negative frequency is an imaginary one.", "Wavevectors q are in the reciprocal axes of the conventional cell.", "The remaining notes are on the crystal's structure and ground state.", "In our tests on oxides of divalent Mn or Ni, the gap in r²SCAN with a U was mostly too narrow, by up to 1.8 eV.", "r²SCAN+U+rVV10 can choose the wrong magnetic order, or give one to a crystal that really has none."], "caution": "Some of these results are doubtful; see the notes after them.", "values": {"has_imaginary_modes": null, "highest_frequency_cm-1": 3489, "optical_frequencies_at_gamma_cm-1": [53, 54, 65, 68, 82, 91, 94, 101, 104, 112, 115, 118, 122, 131, 143, 163, 166, 169, 185, 196, 198, 205, 207, 210, 214, 221, 235, 236, 249, 265, 312, 323, 325, 364, 371, 380, 382, 382, 429, 434, 435, 439, 532, 532, 594, 626, 653, 653, 668, 672, 679, 681, 700, 710, 727, 740, 747, 753, 773, 777, 781, 794, 801, 822, 826, 832, 873, 884, 906, 909, 911, 913, 951, 982, 983, 988, 1041, 1041, 1043, 1045, 1062, 1063, 1133, 1134, 1185, 1187, 1248, 1249, 1307, 1311, 1371, 1375, 1388, 1392, 1484, 1486, 1574, 1574, 1612, 1614, 1617, 1618, 1630, 1635, 1672, 1696, 1722, 1733, 3159, 3159, 3170, 3170, 3188, 3188, 3214, 3216, 3263, 3267, 3339, 3340, 3352, 3360, 3404, 3429, 3456, 3482], "highest_longitudinal_frequency_at_gamma_cm-1": 3487, "frequencies_at_zone_boundary_cm-1": {"q = (1, 0, 0)": [-7, 38, 47, 49, 53, 64, 75, 92, 96, 99, 99, 111, 112, 118, 119, 134, 143, 148, 152, 158, 170, 175, 190, 191, 204, 208, 217, 219, 222, 231, 237, 250, 269, 306, 313, 327, 364, 374, 376, 383, 389, 427, 432, 438, 440, 533, 533, 595, 629, 653, 655, 670, 673, 678, 679, 710, 712, 726, 735, 744, 756, 774, 779, 784, 794, 801, 825, 827, 831, 867, 887, 899, 912, 919, 922, 948, 981, 985, 988, 1041, 1041, 1043, 1045, 1062, 1063, 1134, 1134, 1186, 1186, 1248, 1249, 1308, 1311, 1372, 1375, 1389, 1415, 1484, 1485, 1575, 1575, 1612, 1614, 1617, 1618, 1630, 1635, 1674, 1697, 1723, 1734, 3159, 3159, 3174, 3185, 3188, 3191, 3214, 3216, 3263, 3267, 3339, 3342, 3352, 3360, 3407, 3454, 3477, 3489], "q = (0, 0, 1/2)": [30, 38, 52, 67, 76, 81, 89, 89, 98, 100, 105, 107, 110, 122, 122, 124, 134, 135, 151, 167, 177, 181, 186, 196, 199, 206, 209, 215, 218, 237, 239, 272, 273, 312, 317, 325, 360, 374, 383, 386, 389, 429, 433, 434, 434, 535, 536, 593, 629, 655, 662, 663, 664, 670, 671, 698, 721, 726, 746, 746, 751, 761, 771, 795, 803, 814, 823, 834, 852, 888, 889, 890, 903, 913, 914, 949, 965, 984, 987, 1041, 1043, 1045, 1045, 1070, 1071, 1136, 1138, 1187, 1189, 1247, 1249, 1308, 1313, 1366, 1368, 1389, 1390, 1485, 1487, 1579, 1581, 1613, 1619, 1632, 1632, 1634, 1650, 1682, 1686, 1717, 1733, 3160, 3161, 3167, 3184, 3187, 3191, 3214, 3216, 3261, 3268, 3338, 3345, 3354, 3357, 3409, 3440, 3468, 3480], "q = (1/2, 1/2, 0)": [33, 45, 56, 62, 66, 70, 75, 91, 96, 104, 105, 108, 111, 124, 127, 127, 131, 134, 144, 159, 181, 188, 193, 200, 201, 207, 210, 218, 223, 232, 234, 248, 266, 301, 320, 348, 358, 366, 375, 380, 391, 430, 431, 436, 437, 532, 533, 603, 635, 648, 656, 672, 675, 678, 682, 698, 712, 728, 732, 746, 757, 763, 777, 782, 798, 798, 820, 837, 851, 866, 884, 905, 909, 915, 919, 947, 980, 986, 989, 1041, 1041, 1043, 1045, 1063, 1063, 1133, 1134, 1185, 1187, 1248, 1249, 1308, 1311, 1373, 1374, 1391, 1393, 1484, 1485, 1574, 1575, 1613, 1613, 1617, 1617, 1632, 1645, 1671, 1694, 1717, 1730, 3159, 3159, 3167, 3173, 3188, 3188, 3214, 3216, 3267, 3283, 3335, 3338, 3355, 3383, 3396, 3436, 3457, 3481], "q = (1, 0, 1/2)": [34, 41, 46, 69, 76, 81, 92, 96, 98, 102, 105, 105, 113, 117, 125, 131, 134, 136, 163, 170, 172, 172, 181, 188, 202, 203, 212, 224, 226, 233, 245, 265, 271, 312, 318, 318, 358, 361, 384, 385, 388, 430, 431, 438, 442, 536, 536, 595, 629, 652, 663, 663, 666, 669, 676, 700, 720, 724, 742, 743, 753, 759, 773, 796, 803, 818, 819, 832, 853, 887, 890, 897, 901, 908, 916, 952, 963, 982, 988, 1042, 1043, 1045, 1046, 1070, 1071, 1136, 1137, 1187, 1188, 1248, 1248, 1307, 1311, 1366, 1367, 1390, 1396, 1486, 1486, 1581, 1581, 1613, 1616, 1632, 1632, 1635, 1644, 1680, 1687, 1717, 1733, 3161, 3161, 3164, 3184, 3188, 3189, 3214, 3216, 3261, 3268, 3338, 3344, 3354, 3357, 3409, 3450, 3462, 3487], "q = (1/2, 1/2, 1/2)": [59, 62, 65, 83, 85, 85, 90, 92, 96, 101, 110, 113, 113, 115, 120, 127, 137, 142, 150, 158, 163, 174, 192, 196, 199, 205, 206, 218, 231, 238, 248, 262, 269, 290, 316, 344, 355, 370, 375, 387, 388, 430, 432, 435, 439, 535, 536, 601, 637, 651, 660, 665, 668, 671, 672, 698, 719, 727, 737, 747, 750, 758, 775, 799, 800, 811, 813, 842, 864, 888, 889, 894, 897, 913, 914, 948, 965, 986, 987, 1041, 1044, 1044, 1046, 1070, 1071, 1136, 1137, 1187, 1188, 1248, 1248, 1308, 1311, 1367, 1367, 1389, 1391, 1485, 1486, 1578, 1580, 1613, 1614, 1630, 1634, 1637, 1638, 1678, 1685, 1714, 1729, 3160, 3161, 3164, 3177, 3187, 3188, 3214, 3216, 3267, 3278, 3332, 3343, 3359, 3368, 3399, 3440, 3464, 3482]}, "dispersion_cm-1": {"(ζ, 0, 0)": {"ζ = 0": [0, 0, 0, 53, 54, 65, 68, 82, 91, 94, 101, 104, 112, 115, 118, 122, 131, "…", 3360, 3404, 3454, 3482, 3488], "ζ = 1/2*": [-4, 24, 45, 53, 64, 68, 73, 78, 93, 96, 103, 103, 111, 114, 119, "…", 3360, 3405, 3454, 3479, 3489], "ζ = 1": [-7, 38, 47, 49, 53, 64, 75, 92, 96, 99, 99, 111, 112, 118, 119, "…", 3360, 3407, 3454, 3477, 3489]}, "(0, ζ, 0)": {"ζ = 0": [0, 0, 0, 53, 55, 68, 69, 82, 91, 94, 101, 104, 112, 115, 118, 122, 131, "…", 3385, 3404, 3429, 3456, 3482], "ζ = 1/2*": [31, 37, 49, 60, 64, 66, 86, 94, 97, 101, 103, 110, 117, 124, 125, "…", 3383, 3397, 3434, 3456, 3481], "ζ = 1": [-7, 38, 47, 49, 53, 64, 75, 92, 96, 99, 99, 111, 112, 118, 119, "…", 3360, 3407, 3454, 3477, 3489]}, "(0, 0, ζ)": {"ζ = 0": [0, 0, 0, 53, 54, 65, 68, 82, 91, 94, 101, 104, 112, 115, 118, 122, 131, "…", 3360, 3404, 3429, 3470, 3482], "ζ = 1/4*": [17, 36, 51, 54, 66, 73, 81, 86, 89, 96, 102, 104, 112, 118, 120, "…", 3359, 3406, 3436, 3469, 3481], "ζ = 1/2": [30, 38, 52, 67, 76, 81, 89, 89, 98, 100, 105, 107, 110, 122, 122, "…", 3357, 3409, 3440, 3468, 3480]}}, "density_of_states": {"bin_width_cm-1": 200, "percent_of_modes": [19, 13, 5, 13, 11, 8, 6, 3, 8, 0, 0, 0, 0, 0, 0, 5, 6, 3], "percent_imaginary": "<0.1"}, "mean_frequency_cm-1": null, "zero_point_energy_meV_per_atom": null, "vibrational_entropy_J_per_K_mol_atoms": null, "isochoric_heat_capacity_J_per_K_mol_atoms": null}, "structure": {"cell": {"a": 18.991, "b": 6.489, "c": 6.176, "beta": 98.78}, "sites": [["N", "4i", 0.1081, 0, 0.8949], ["N", "4i", 0.1661, 0, 0.0465], ["H", "4i", 0.0638, 0, 0.57], ["H", "4i", 0.1808, 0, 0.432], ["H", "4i", 0.2742, 0, 0.1137], ["H", "4i", 0.3883, 0, 0.3748], ["H", "4i", 0.3959, 0, 0.1245], ["H", "8j", 0.0087, 0.3246, 0.7253], ["H", "8j", 0.0701, 0.3259, 0.2251], ["Mn", "2a", 0, 0, 0], ["C", "4i", 0.1133, 0, 0.6826], ["C", "4i", 0.1785, 0, 0.6064], ["C", "4i", 0.2296, 0, 0.9813], ["C", "4i", 0.2391, 0, 0.7611], ["C", "4i", 0.3119, 0, 0.6928], ["O", "4i", 0.3148, 0, 0.493], ["O", "4i", 0.3657, 0, 0.8438], ["O", "4i", 0.4237, 0, 0.2721], ["O", "8j", 0.0313, 0.234, 0.2519]], "relaxed_in": "r²SCAN+U+rVV10 (U = 1.7 eV on Mn)", "starting_structure": "a measured one from the Crystallography Open Database"}, "ground_state": {"method": "r²SCAN+U+rVV10", "program": "our DFT code", "energy_above_hull_meV_per_atom": 186, "magnetic_order": "ferromagnetic", "kind_of_order_is_decided_in_this_method": false}, "notes_on_the_results": {"notes": ["The force constants are from frozen waves at 6 distinct wavevectors, on a superlattice that is at least 12 Å across. One more wave was calculated, where the interpolation was imaginary.", "It isn't settled whether any mode is imaginary. The lowest calculated mode is 7i cm⁻¹ at the zone-boundary point q = (1, 0, 0). That mode's stiffness is within the calculation's noise of zero. It has 49% of its kinetic energy on O, 20% on Mn, 13% on C and 12% on N, and moves the atoms mostly along b. H moves furthest.", "The sums over the modes don't count as values, since they need every mode to be real, which is in doubt. With every imaginary mode taken as a real one of the same size, the sums over the zone give a mean frequency of 1080 cm⁻¹, a zero-point energy of 200.8 meV per atom, and at 298 K an entropy of 11.7 and a heat capacity of 10.6 J/(K·mol of atoms). The lowest gap in the spectrum runs from 274 to 290 cm⁻¹.", "The forces are those of its calculated ferromagnetic order at 0 K.", "The dispersion's lines are in the reciprocal axes of the conventional cell, and run from Γ up to the wave that doubles the primitive cell. A point with * is interpolated, which is least sure for the lowest branches, and can make a real mode imaginary. At ζ = 0 the longitudinal modes have their shift for that direction. Here the interpolation may well make the lowest modes too soft. Only the lowest and the highest modes are listed, and … stands for the rest.", "The remaining notes are on the crystal's structure and ground state.", "Its volume ends 6% smaller than in the measured structure from which it began. The calculation leaves out thermal and zero-point expansion.", "The magnetic order is undecided, since the lowest states are too close to rank with confidence.", "The gap depends on the order: in r²SCAN+U+rVV10 and on the same k-points, another state, with opposed spins and no net moment, has a gap that is 0.06 eV wider."]}, "run_times": {"this_property": ["Our DFT code, r²SCAN+U+rVV10 single point, 419 runs (spin-polarised): from 25 s (43 atoms, 72 k-points) to 3.5 min (129 atoms, 25 k-points) on 16 vCPUs, summing to 10 h.", "Our DFT code, PBEsol+U single point (43 atoms, 24 k-points, spin-polarised): 24 s on 4 vCPUs (Intel Xeon).", "Our DFT code, PBEsol+U relaxation, 2 runs (43 atoms, spin-polarised): 27 s (96 k-points, 2 steps) and 30 s (24 k-points, 10 steps) on 16 vCPUs (Intel Xeon).", "Our DFT code, PBEsol+U single point with band energies, 3 runs (43 atoms, 96 k-points, spin-polarised): from 21 s (bands at 26 k-points) to 35 s (bands at 38 k-points) on 16 vCPUs (Intel Xeon), summing to 85 s.", "Our DFT code, PBEsol+U DFPT permittivity and Born charges with their ground state (43 atoms, 48 k-points, further k-points of its own for the field's response, spin-polarised): 94 s on 16 vCPUs (Intel Xeon).", "phonopy, phonon spectrum and thermal properties from given force constants (43 atoms): 34 s on 4 vCPUs (AMD EPYC).", "phonopy, phonon density of states from given force constants (43 atoms): 37 s on 4 vCPUs (Intel Xeon).", "phonopy, phonon dispersion from given force constants (43 atoms): 2 s on 4 vCPUs (AMD EPYC).", "Together these used 162 vCPU-hours."]}}